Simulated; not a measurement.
{"formula": "Ni2Pd4Pt3", "space_group": "C2/m", "property": "band gap", "method": {"name": "HSE06, without phonons or spin–orbit coupling", "program": "dft", "known_error": "In our tests HSE06 closed several narrow gaps, of up to 0.3 eV, and an optical one of 0.75 eV. A zero can also be false where the real crystal has a lower symmetry."}, "notes": ["The remaining notes are on the crystal's structure and ground state.", "r²SCAN can give a metal moments that are too large, or that the real one lacks, and can choose the wrong order."], "values": {"band_gap_eV": 0.0}, "structure": {"cell": {"a": 11.656, "b": 3.862, "c": 6.057, "beta": 109.11}, "sites": [["Ni", "4i", 0.3339, 0, 0.0017], ["Pd", "4i", 0.2215, 0, 0.3241], ["Pd", "4i", 0.4466, 0, 0.6713], ["Pt", "2a", 0, 0, 0], ["Pt", "4i", 0.118, 0, 0.6872]], "relaxed_in": "r²SCAN", "starting_structure": "a calculated one from the Alexandria database"}, "ground_state": {"method": "r²SCAN", "program": "dft", "energy_above_hull_meV_per_atom": 33, "band_gap_eV": 0.0, "band_gap_with_spin_orbit_eV": 0.0, "magnetic_order": "ferromagnetic"}, "notes_on_the_results": {"notes": ["Neither spin has a gap at the Fermi level in HSE06."]}, "run_times": {"this_property": ["HSE06 single point with band energies (9 atoms, 135 k-points, bands at 13 k-points, spin-polarised): 96 s on 16 vCPUs (AMD EPYC).", "HSE06 single point (9 atoms, 135 k-points, spin-polarised): 72 s on 16 vCPUs (AMD EPYC).", "Together these used 45 vCPU-minutes."]}}